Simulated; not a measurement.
{"formula": "LiHSeO3", "space_group": "P2_12_12_1", "property": "surface energy and band edges", "of": {"face": "(0 0 1)", "termination": "O, with H at 0.52 Å beneath it as cut"}, "method": {"name": "r²SCAN on a slab, with HSE06 for the band edges that are marked so", "program": "dft", "known_error": "In our tests on ten faces, ionisation energies were on average 0.4 eV off in HSE06 and 0.8 in r²SCAN, and up to 1.1 and 1.7 too low (MgO), and seven faces' affinities 0.3 and 0.4 eV off on average, and up to 0.9 and 1.2; the surface energy is untested."}, "notes": ["The cut breaks 7.6 Se–O (1.67 Å) bonds per nm², for the two new faces together.", "The slab is bare and stoichiometric. A learned potential (PET-OMat) chose its cut and starting positions, from which r²SCAN relaxed it, with its middle held. A reconstruction may have been missed.", "The remaining notes are on the crystal's structure and ground state.", "The gap in r²SCAN is typically 20 to 30% too narrow, by our tests."], "caution": "Some of these results are doubtful; see the notes after them.", "structure": {"cell": {"a": 5.058, "b": 5.223, "c": 11.191}, "sites": [["Li", "4a", 0.0067, 0.0666, 0.1671], ["H", "4a", 0.0174, 0.0626, 0.5803], ["Se", "4a", 0.1182, 0.4845, 0.6027], ["O", "4a", 0.1424, 0.4135, 0.1929], ["O", "4a", 0.1808, 0.1437, 0.6155], ["O", "4a", 0.2366, 0.5422, 0.4658]], "relaxed_in": "r²SCAN", "starting_structure": "a calculated one from the Materials Project", "slab": {"atoms": 48, "thickness_A": 22.4, "surface_cell": {"a": 5.06, "b": 5.22, "gamma": 90.0}}}, "values": {"surface_energy_J_per_m2": 0.41, "ionisation_energy_eV": 6.73, "electron_affinity_eV": 1.86, "ionisation_energy_hse06_eV": 7.34, "electron_affinity_hse06_eV": 1.42, "gap_at_face_eV": 4.87, "tensile_surface_stress_averaged_over_directions_N_per_m": 0.2, "outer_atoms_move_out_from_slab_middle_A": {"O": -0.1}}, "ground_state": {"method": "r²SCAN", "program": "dft", "energy_above_hull_meV_per_atom": 0, "magnetic_order": "none"}, "notes_on_the_results": {"notes": ["Relaxing forms new H–O bonds of 0.97 Å.", "It moves O atoms by up to 2.4 Å, so the values are of a face that has rearranged, and may no longer end as it was cut.", "Another cut of this face gives 0.36 J/m²."]}, "run_times": {"this_property": ["The learned potential PET-OMat, first guess at the structure, which DFT may not use (24 atoms): 8 s on 4 vCPUs (AMD EPYC).", "The learned potential PET-OMat, screening and relaxations of candidate slabs, 4 runs: from 69 s (at most 128 atoms, 1 face) to 10 min (at most 128 atoms, 12 faces) on 16 vCPUs, summing to 20 min.", "r²SCAN relaxation in a fixed cell, 8 runs (cell with vacuum): from 8 s (24 atoms, 16 k-points, 5 steps) to 1.8 min (120 atoms, 8 k-points, 7 steps) on 16 vCPUs, summing to 6.2 min.", "r²SCAN single point, 7 runs (cell with vacuum): from 8 s (48 atoms, 8 k-points) to 56 s (120 atoms, 8 k-points) on 16 vCPUs, summing to 2.9 min.", "r²SCAN single point, 8 runs: from 23 s (24 atoms, 40 k-points) to 60 s (48 atoms, 6 k-points, cell with vacuum) on 4 vCPUs (Intel Xeon), summing to 4.5 min.", "r²SCAN single point with band energies, 4 runs (cell with vacuum): from 49 s (48 atoms, 16 k-points, bands at 28 k-points) to 3.9 min (120 atoms, 8 k-points, bands at 18 k-points) on 16 vCPUs (Intel Xeon), summing to 6.8 min.", "r²SCAN single point with band energies, 2 runs (24 atoms, bands at 1 k-point): 18 s (18 k-points) and 21 s (24 k-points) on 4 vCPUs (Intel Xeon).", "HSE06 single point with band energies (24 atoms, 18 k-points, bands at 5 k-points): 32 s on 16 vCPUs (Intel Xeon).", "HSE06 single point, 4 runs (cell with vacuum): from 20 s (24 atoms, 9 k-points) to 1.9 min (48 atoms, 6 k-points) on 16 vCPUs (Intel Xeon), summing to 4.3 min.", "Together these used 11 vCPU-hours.", "These runs were for 4 cuts of its faces together."]}}